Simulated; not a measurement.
{"formula": "CsEr2Cu3S5", "space_group": "Cmcm", "property": "effective masses", "method": {"name": "r²SCAN without spin–orbit coupling or phonons, as the bare bands' conductivity masses, averaged over each edge's carriers at 300 K", "program": "Our DFT code and BoltzTraP2 26.3.1", "known_error": "We have no test with 4f electrons in the core, and in our tests against HSE06 with spin–orbit coupling, r²SCAN's mean masses were 8% off for the electrons of 12 semiconductors and 13% off for the holes of nine, which were mostly too light."}, "notes": ["A carrier's mass is the harmonic mean over directions.", "The distance to the next band is the least at one k-point, among the states within 0.1 eV of the edge.", "Real 4f levels, which are left out, can lie within the gap, and then take the place of a band edge.", "Coordinates of k are in the reciprocal axes of the conventional cell.", "The remaining notes are on the crystal's structure and ground state.", "Er is calculated as trivalent, with its 4f electrons held in the core, so their moment and levels are left out. Its PAW file is pslibrary's, regenerated with an added f projector that was set by agreement with VASP.", "r²SCAN puts Cu's and Ag's filled d levels too high, so such a compound's gap is typically 0.6 to 1.1 eV too narrow, and can close."], "structure": {"cell": {"a": 3.925, "b": 13.977, "c": 16.665}, "sites": [["Cs", "4c", 0, 0.0634, 0.25], ["Er", "8f", 0, 0.1929, 0.5921], ["Cu", "4c", 0, 0.3445, 0.25], ["Cu", "8f", 0, 0.4173, 0.5364], ["S", "4c", 0, 0.7692, 0.25], ["S", "8f", 0, 0.1695, 0.0676], ["S", "8f", 0, 0.4366, 0.1084]], "relaxed_in": "r²SCAN", "starting_structure": "a measured one from the Crystallography Open Database"}, "values": {"electron_mass_mₑ": 0.7, "electron_masses_by_direction_mₑ": {"along a": 0.3, "along c": 2.0, "along b": 2.6}, "electron_density_of_states_mass_mₑ": 1.1, "effective_density_of_conduction_states_at_300_K_per_cm3": 2.8e+19, "conduction_bottom_at": "zone-boundary point k = (0, 1, 0)", "distance_to_the_next_conduction_band_eV": 0.0, "hole_mass_mₑ": 1.6, "hole_masses_by_direction_mₑ": {"along c": 0.85, "along a": 1.9, "along b": 7.1}, "hole_density_of_states_mass_mₑ": 2.5, "effective_density_of_valence_states_at_300_K_per_cm3": 9.7e+19, "valence_top_at": "zone-boundary point k = (0, 1, 0)", "distance_to_the_next_valence_band_eV": 0.01}, "ground_state": {"method": "r²SCAN", "program": "our DFT code", "energy_above_hull_meV_per_atom": 0, "magnetic_order_without_4f_moments": "none"}, "run_times": {"this_property": ["Our DFT code, r²SCAN single point with band energies, 6 runs (22 atoms, 24 k-points): from 15 s (bands at 48 k-points) to 62 s (bands at 244 k-points) on 16 vCPUs (AMD EPYC), summing to 3.9 min.", "BoltzTraP2, band interpolation and Boltzmann transport (22 atoms, 13 bands, 695 irreducible k-points): 33 s on 4 vCPUs (Intel Xeon).", "Together these used 64 vCPU-minutes."]}}